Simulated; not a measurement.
{"material": "amorphous Si₇₁Al₂₃B₆ oxide", "nominal_atomic_percent": {"Al": 8.06, "B": 2.1, "O": 64.97, "Si": 24.87}, "how_its_cells_were_made": "The learned potential PET-MAD-S 1.6 cooled 6 melts of about 100 atoms (starting temperature 4200 to 4500 K) at 120 K/ps, with its pressure corrected to DFT's, to 45% of their starting temperature, and then to 300 K in a few ps. VASP, in r²SCAN+rVV10 without spin, then relaxed each glass's atoms and volume at 0 K. Springs kept the hot anions from pairing. So fast a quench leaves more disorder than a real glass has, and the composition may really crystallise or unmix.", "cell": "Number 1 of 6. One cell's values scatter about the glass's.", "atoms_in_the_cell": {"Al": 8, "B": 2, "O": 65, "Si": 25}, "structure": {"method": "A learned potential's quench, last relaxed in r²SCAN+rVV10 by our DFT code.", "cubic_cell_side_angstrom": 11.19, "positions_angstrom": {"Al": [[4.81, 7.21, 3.9], [9.09, 4.91, 10.9], [0.88, 7.89, 0.08], [10.22, 6.9, 9.25], [2.1, 8.76, 5.14], [5.2, 5.85, 8.69], [10.67, 4.33, 7.92], [1.24, 9.11, 8.32]], "B": [[8.61, 6.49, 4.17], [7.28, 8.01, 2.71]], "O": [[3.73, 6.28, 2.94], [0.21, 7.68, 8.13], [2.83, 1.95, 8.46], [3.88, 7.95, 5.35], [1.12, 10.6, 5.17], [4.89, 9.09, 7.58], [8.24, 4.6, 1.56], [8.37, 0.84, 9.37], [10.38, 7.91, 10.77], [9.53, 3.0, 7.97], [5.18, 4.69, 9.91], [1.69, 4.85, 2.1], [1.08, 3.59, 11.03], [9.79, 8.26, 6.08], [4.01, 4.43, 1.06], [3.6, 11.02, 9.79], [3.08, 3.08, 6.11], [7.2, 8.13, 6.6], [1.37, 10.96, 2.5], [1.04, 1.57, 6.6], [8.23, 5.71, 5.23], [3.55, 3.68, 3.57], [0.94, 7.51, 5.46], [6.44, 10.24, 9.27], [8.55, 1.98, 1.73], [6.25, 7.45, 9.04], [8.07, 8.31, 1.58], [10.54, 5.69, 6.79], [10.69, 1.76, 9.93], [1.82, 1.16, 10.88], [10.31, 5.2, 9.52], [0.19, 1.65, 3.82], [4.2, 2.32, 10.64], [10.52, 5.06, 1.04], [9.97, 0.41, 6.02], [4.41, 8.67, 10.21], [2.45, 8.84, 7.08], [1.15, 3.89, 7.82], [0.42, 10.49, 7.79], [2.71, 9.03, 3.55], [1.8, 9.0, 10.05], [8.79, 7.16, 8.37], [5.1, 1.92, 4.8], [8.1, 10.11, 5.19], [7.96, 7.63, 3.86], [6.62, 3.72, 5.85], [9.36, 0.45, 3.4], [8.36, 6.55, 10.87], [1.38, 6.27, 11.02], [11.01, 1.76, 1.35], [5.94, 8.04, 2.79], [5.63, 6.05, 4.93], [6.8, 3.23, 3.27], [9.64, 6.06, 3.36], [3.95, 6.62, 7.79], [7.7, 1.49, 5.14], [9.94, 3.43, 3.22], [0.96, 8.54, 1.62], [8.63, 9.92, 7.83], [3.16, 9.79, 1.01], [2.77, 1.21, 4.22], [6.26, 3.14, 0.69], [8.47, 9.43, 10.45], [8.58, 3.34, 10.39], [6.62, 5.7, 7.41]], "Si": [[5.49, 8.98, 9.06], [0.98, 4.96, 0.66], [2.05, 9.54, 2.2], [8.06, 10.47, 9.25], [8.48, 9.15, 6.41], [10.97, 7.19, 6.5], [7.44, 3.11, 1.77], [3.1, 1.39, 9.93], [1.34, 0.58, 3.89], [8.72, 8.06, 0.12], [0.5, 2.06, 11.14], [3.29, 4.84, 2.47], [10.05, 1.82, 2.69], [8.81, 0.35, 4.89], [2.01, 2.68, 7.27], [6.74, 5.3, 5.72], [9.23, 2.26, 9.38], [3.23, 9.7, 10.63], [3.6, 2.52, 4.68], [7.36, 7.13, 7.83], [4.92, 3.67, 11.16], [9.65, 4.76, 2.44], [6.58, 2.55, 4.72], [3.87, 8.0, 6.96], [0.3, 0.18, 6.47]]}}, "density": {"method": "The volume that VASP's r²SCAN+rVV10 gave after the learned potential's quench.", "known_error": "It was 4% from the measured density (root mean square) in 45 oxide glasses and dense films.", "g_per_cm3": 2.35}, "thermal_conductivity": {"method": "Calculated by the harmonic theory of Allen and Feldman, in r²SCAN+rVV10 without spin, by our plane-wave PAW DFT code. That relaxed the cell's atoms again at its volume, to 0.003 eV/Å, and found its force constants by perturbation theory, at 500 eV and Γ. They were interpolated to 4×4×4 wavevectors, with the long-ranged forces of the Born charges. A mode's diffusivity sums its couplings to the others by the heat flux, and we gave that sum's delta function a Gaussian's standard deviation of 1.5 meV, which is four spacings of the lower half of the modes. The modes have Bose–Einstein statistics, and the structure is frozen at every temperature. Anharmonicity, the long free paths of sound waves, any electrons' heat and a film's interfaces are left out.", "known_error": "It usually reads low, and it failed its check on films. For about 55 bulk oxide glasses at room temperature, it gave a median 0.8 of the measured value, and 0.65 to 1.1 for eight in ten. About a quarter of those were measured as diffusivities, which we multiplied by our own heat capacities. For 19 oxide and nitride films the median was 0.8 too, but that range was 0.5 to 1.6, and it predicted the changes between one laboratory's films no better than assuming none. In–Zn and In–Ga–Zn oxides read 0.45 to 0.75, and no oxide of Hf or Zr could be checked. Other temperatures are nearly unchecked, and the cold values can be much lower still, as Si₃N₄'s was at 100 K.", "at_300_k_w_per_m_k": 0.956, "along_x_y_and_z_at_300_k_w_per_m_k": [0.967, 0.913, 0.987], "by_temperature_w_per_m_k": {"100 K": 0.47, "150 K": 0.659, "200 K": 0.791, "250 K": 0.885, "300 K": 0.956, "400 K": 1.05, "500 K": 1.11, "600 K": 1.15}}, "dielectric_response": {"method": "Perturbation theory in r²SCAN+rVV10 by our DFT code, on a shifted 2×2×2 mesh, with the ions' part from the harmonic modes at Γ. One soft mode can dominate that part in a cell.", "known_error": "These weren't themselves checked against measurements. In 356 oxide cells both constants were a median 2% above those of a method in VASP, whose static constant erred by about 25% against measured oxides. That one was 1.6 to 1.8 times too high for five of nine films with much La or Zr, and only 0.4 to 0.6 of the four highest measured constants, those of Nb₂O₅, SrTa₂O₆, LaLuO₃ and a bismuth borate.", "electronic_dielectric_constant": 2.25, "static_dielectric_constant": 4.73, "mean_born_charges_e": {"Al": 2.7, "B": 2.25, "O": -1.64, "Si": 3.22}}, "run_times": ["r²SCAN+rVV10 relaxation, perturbation theory with a field and Allen–Feldman sums in our DFT code (100 atoms): 513 s on 16 vCPUs (AMD EPYC)."]}